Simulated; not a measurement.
{"formula": "Nb14WPt", "space_group": "Cmmm", "property": "electric field gradients and quadrupole couplings", "method": {"name": "r²SCAN", "program": "dft", "known_error": "These runs use's own PAW data, which differ from the ground state's."}, "notes": ["The gradients are for atoms at rest. Vzz is the tensor's principal value of largest size. A coupling is the size of eQVzz/h, for the isotope's tabulated quadrupole moment Q (Stone, IAEA, INDC(NDS)-0833, 2021). A site's number counts its element's sites in the structure's order.", "Spin–orbit coupling is left out, which can move the gradients at and beside W and Pt. In our tests it moved some heavy elements' by next to nothing, and Bi's in Bi₂Se₃ by over half.", "We haven't compared a gradient at W and Pt with measurement, so the known error doesn't cover it."], "caution": "Some of these results are doubtful; see the notes after them.", "values": {"sites": {"Nb1": {"Vzz_1e21_V_per_m2": -0.66, "asymmetry": 0.73, "isotope": "93Nb", "quadrupole_coupling_size_MHz": 5.08, "highest_NQR_line_MHz": 0.808}, "Nb2": {"Vzz_1e21_V_per_m2": -1.52, "asymmetry": 0.04, "isotope": "93Nb", "quadrupole_coupling_size_MHz": 11.7, "highest_NQR_line_MHz": 1.95}, "Nb3": {"Vzz_1e21_V_per_m2": -0.62, "asymmetry": 0.03, "isotope": "93Nb", "quadrupole_coupling_size_MHz": 4.78, "highest_NQR_line_MHz": 0.796}, "Nb4": {"Vzz_1e21_V_per_m2": -4.22, "asymmetry": 0.79, "isotope": "93Nb", "quadrupole_coupling_size_MHz": 32.6, "highest_NQR_line_MHz": 5.16}, "Nb5": {"Vzz_1e21_V_per_m2": 5.54, "asymmetry": 0.01, "isotope": "93Nb", "quadrupole_coupling_size_MHz": 42.8, "highest_NQR_line_MHz": 7.14}, "Nb6": {"Vzz_1e21_V_per_m2": -1.35, "asymmetry": 0.8, "isotope": "93Nb", "quadrupole_coupling_size_MHz": 10.4, "highest_NQR_line_MHz": 1.64}, "W": {"Vzz_1e21_V_per_m2": 29.1, "asymmetry": 0.13}, "Pt": {"Vzz_1e21_V_per_m2": -6.48, "asymmetry": 0.15, "Vzz_axis": "along b"}}}, "structure": {"cell": {"a": 6.546, "b": 9.382, "c": 9.168}, "sites": [["Nb", "2a", 0, 0, 0], ["Nb", "2b", 0.5, 0, 0], ["Nb", "4e", 0.25, 0.25, 0], ["Nb", "4f", 0.25, 0.25, 0.5], ["Nb", "8n", 0, 0.2492, 0.2537], ["Nb", "8o", 0.2555, 0, 0.2538], ["W", "2c", 0.5, 0, 0.5], ["Pt", "2d", 0, 0, 0.5]], "relaxed_in": "r²SCAN", "starting_structure": "a calculated one from the Alexandria database"}, "ground_state": {"method": "r²SCAN", "program": "dft", "energy_above_hull_meV_per_atom": 18, "magnetic_order": "none"}, "notes_on_the_results": {"notes": ["At Pt, a coarser mesh of k-points changes the gradient by 9%.", "By Löwdin's projections in the DFT code, Pt's d orbitals hold 8.75 electrons, and dxy + dx²−y² − (dxz + dyz)/2 − dz² is −0.02, with z along the axis of Vzz. These counts move charge from anions to cations, so they compare only between sites with like neighbours, and to about 0.03 electron. A positive imbalance makes Vzz more positive, but uneven p orbitals, which aren't counted, often outweigh it.", "The gradient at Pt is what is left of large parts that cancel.", "At Nb1, Nb2, Nb3, Nb4, Nb5, Nb6 and W, a coarser mesh of k-points may change the gradient by up to a quarter, or by 0.04 × 10²¹ V/m² where it is small.", "Where the asymmetry is near 1, Vzz's sign and axis say little."]}, "run_times": {"this_property": ["r²SCAN single point with electric field gradients (16 atoms, 847 k-points): 3.3 min on 4 vCPUs (Intel Xeon).", "r²SCAN single point with electric field gradients on a coarser k-mesh as a check (16 atoms, 360 k-points): 70 s on 4 vCPUs (Intel Xeon).", "r²SCAN single point (16 atoms, 800 k-points): 38 s on 16 vCPUs (AMD EPYC).", "Together these used 28 vCPU-minutes."]}}